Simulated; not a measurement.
{"formula": "TlY(CO3)2", "space_group": "C2/c", "property": "Bader charges", "method": {"name": "r²SCAN, with Bader's analysis of the density", "program": "our DFT code", "known_error": "In our tests on over 100 crystals, our DFT code's and VASP's mean charges of an element differed by 0.01 e in the median, and by about 0.3 e at most, in perchlorates, where our DFT code's match a calculation with all the electrons."}, "notes": ["A Bader charge is not an oxidation state: in a salt it's usually smaller, and in an alloy it also counts how the atoms share the space.", "Our own script averages the atoms' charges, and gives any maximum of the density on a bond between two like atoms of a non-metal or metalloid to those atoms.", "The values leave out spin–orbit coupling.", "The remaining notes are on the crystal's structure and ground state.", "The gap in r²SCAN is typically 20 to 30% too narrow, by our tests.", "With spin–orbit coupling a gap in r²SCAN is usually too narrow, so it needn't be nearer the real one than the gap without."], "values": {"mean_charges_e": {"Tl": 0.85, "Y": 2.36, "C": 2.36, "O": -1.32}, "mean_basin_volumes_Å3": {"Tl": 27.8, "Y": 12.2, "C": 3.0, "O": 14.8}}, "structure": {"cell": {"a": 8.8, "b": 9.305, "c": 7.059, "beta": 111.1}, "sites": [["Tl", "4e", 0, 0.1053, 0.25], ["Y", "4e", 0, 0.5973, 0.25], ["C", "8f", 0.2254, 0.3757, 0.2478], ["O", "8f", 0.0828, 0.3795, 0.1019], ["O", "8f", 0.1719, 0.2218, 0.7404], ["O", "8f", 0.2469, 0.023, 0.6201]], "relaxed_in": "r²SCAN", "starting_structure": "a calculated one from the Alexandria database"}, "ground_state": {"method": "r²SCAN", "program": "our DFT code", "energy_above_hull_meV_per_atom": 0, "magnetic_order": "none"}, "run_times": {"this_property": ["Our DFT code, r²SCAN single point with Bader charges (20 atoms, 144 k-points): 12 s on 16 vCPUs (AMD EPYC)."]}}